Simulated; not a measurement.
{"formula": "Ba4Zr3TiO12", "space_group": "I4mm", "property": "quasiparticle band gap", "method": {"name": "G₀W₀ from r²SCAN with the DFT code's correction for the incomplete basis, without phonons or spin–orbit coupling, but for the values that name the coupling", "program": "The DFT code, with the basis correction from", "known_error": "In our tests on 28 compounds of Ti, V or Cr, G₀W₀ from r²SCAN with the basis correction and the self-energy's diagonal alone missed 9 measured band gaps by 0.3 eV on average (by 6% in the median) and by 0.9 at worst, and was too wide in 7 and too narrow in 2. It lay from 0.27 eV below to 2.61 eV above the 19 measured optical gaps, which excitons can lower, and differed from them by 32% in the median. Spin–orbit coupling was included in 24 of those tests."}, "notes": ["Whether the gap is direct is left open, since the calculated cell is nearly 4 copies of a smaller one, whose bands it folds together.", "For the gap with spin–orbit coupling, each band edge is moved as the coupling moves it in r²SCAN.", "Excitons absorb light below this gap: by some tens of meV in a covalent semiconductor, by up to several tenths of an eV in an oxide, and by 1 to 4 eV where molecular ions or separate groups, such as NO₂⁻ or VO₄³⁻, hold them."], "structure": {"cell": {"a": 8.302, "c": 8.323}, "sites": [["Ba", "8c", 0.2495, 0.2495, 0], ["Zr", "2a", 0, 0, 0.2465], ["Zr", "4b", 0, 0.5, 0.2521], ["Ti", "2a", 0, 0, 0.7446], ["O", "2a", 0, 0, -0.0012], ["O", "2a", 0, 0, 0.5141], ["O", "4b", 0, 0.5, 0.0032], ["O", "8d", 0.2421, 0, 0.7533], ["O", "8d", 0.25, 0, 0.2558]], "relaxed_in": "r²SCAN", "starting_structure": "an ordered model of a disordered alloy, made by putting other elements into a structure from the Materials Project or the Crystallography Open Database and relaxing it with the learned potential PET-OMat"}, "values": {"band_gap_eV": 4.41, "gap_type": null, "least_direct_gap_eV": null, "numerical_error_eV": 0.25, "quasiparticle_weight_at_valence_top": 0.75, "quasiparticle_weight_at_conduction_bottom": 0.77, "gap_between_the_same_states_in_r²SCAN_eV": 3.1, "gap_between_the_same_states_with_bare_exchange_eV": null, "band_gap_with_spin_orbit_eV": 4.4}, "ground_state": {"method": "r²SCAN", "program": "dft", "energy_above_hull_meV_per_atom": 10, "band_gap_eV": 3.1, "magnetic_order": "none"}, "notes_on_the_results": {"notes": ["On 27 k-points, with the screening and the empty bands cut off at 100 eV, G₀W₀'s gap is an unconverged 4.30 eV between the final edge states. Extrapolating the mesh, from 8 and 27 points, changes that by 0.00 eV. The DFT code's own correction for the incomplete basis, taken from two further runs on that finer mesh, one without it and one with it and with the program's own choice of bands and screening cutoff, changes it by +0.12 eV. An edge lies between the mesh's points, where the correction is interpolated. The numerical error is about ±0.25 eV, mostly from the basis. The basis's share of that error isn't measured for this crystal, but is taken as 40% of the correction, and at least 0.25 eV.", "An edge lies at a k-point that only the coarser mesh has, so the gap with bare exchange isn't given.", "The compact d levels of Ti converge very slowly with the basis in GW, so where they form a band edge, the gap rests on the DFT code's correction for that basis, and may be off by a few tenths of an eV. Its accuracy isn't established for Ti, where the error may be larger.", "Spin–orbit coupling changes r²SCAN's gap by under 0.02 eV.", "As is usual, this G₀W₀ takes only the self-energy's diagonal, and linearises the quasiparticle equation. The weights Z are from the runs without the basis correction.", "The DFT code gives the quasiparticle levels and their correction for the basis, and our own scripts extrapolate them in k-points and interpolate them onto a denser mesh of k-points."]}, "run_times": {"this_property": ["G₀W₀@r²SCAN quasiparticle energies with their ground state (20 atoms, 2×2×2 k-mesh, 731 bands, 100 eV screening cutoff): 37 s on 4 vCPUs (Intel Xeon).", "G₀W₀@r²SCAN quasiparticle energies with their ground state (20 atoms, 3×3×3 k-mesh, 731 bands, 100 eV screening cutoff): 46 s on 16 vCPUs (AMD EPYC).", "r²SCAN single point with band energies (20 atoms, 32 k-points, bands at 5 k-points): 14 s on 4 vCPUs (AMD EPYC).", "G₀W₀@r²SCAN quasiparticle energies without the basis correction, with their ground state (20 atoms, 3×3×3 k-mesh, 731 bands, 100 eV screening cutoff): 79 s on 4 vCPUs (Intel Xeon).", "G₀W₀@r²SCAN quasiparticle energies with the basis correction, with their ground state (20 atoms, 3×3×3 k-mesh, 488 bands, 100 eV screening cutoff): 90 s on 4 vCPUs (Intel Xeon).", "r²SCAN+SOC single point with band energies (20 atoms, 32 k-points, with a search for the band edges over many further k-points): 28 s on 16 vCPUs (Intel Xeon).", "Together these used 34 vCPU-minutes."]}}